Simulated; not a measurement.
{"formula": "Li2Fe3VO8", "space_group": "R-3m", "property": "magnetic ground state among collinear orders", "method": {"name": "r²SCAN+U (U = 2.5 eV on Fe and 1 eV on V)", "program": "dft", "known_error": "On oxides and halides with a U in our tests, it told rightly whether a magnet has a net moment or is an antiferromagnet in 158 of 184, missed measured ordered moments by 0.3 μB on average, and gave an order to 10 of 11 that really have none. Its competing phases and elements may have used any of our builds. Put on one zero, their energies agreed within 0.13 meV per atom in nine of ten, but about one magnetic run in fifty ended in another state."}, "notes": ["The moments are spins alone, and a site's is that within a sphere whose radius is about 0.4 of its atom's shortest bond.", "A label such as O1 counts that element's sites, in the structure's order.", "In our tests on oxides, the gap in r²SCAN with a U missed measured ones by 0.5 eV on average, and was about as often too wide as too narrow."], "caution": "Some of these results are doubtful; see the notes after them.", "values": {"magnetic_order": "antiferromagnetic", "kind_of_order_is_decided_in_this_method": true, "net_moment_μB_per_formula_unit": 0.0, "site_moments_μB": {"Fe": [3.93, -3.93], "O1": [0.1, -0.1], "O2": [0.18, -0.18, 0.0]}, "list_of_orders": [{"order": "the ground state's order (spins opposed in 2/3 of the Fe–Fe pairs at 2.96 Å, 1/3 at 5.09 Å and 2/3 at 5.14 Å)", "energy_meV_per_magnetic_atom": -22}, {"order": "spins opposed in 2/3 of the Fe–Fe pairs at 2.96 Å, 1/3 at 5.09 Å and 1/3 at 5.14 Å", "energy_meV_per_magnetic_atom": -21}, {"order": "spins opposed in 2/3 of the Fe–Fe pairs at 2.96 Å, 2/3 at 5.09 Å and 1/3 at 5.14 Å", "energy_meV_per_magnetic_atom": -16.9}, {"order": "spins opposed in 1/3 of the Fe–Fe pairs at 2.96 Å, 1/3 at 5.09 Å and 2/3 at 5.14 Å", "energy_meV_per_magnetic_atom": -11.6}, {"order": "parallel spins", "energy_meV_per_magnetic_atom": 0}]}, "structure": {"cell": {"a": 5.928, "c": 14.367}, "sites": [["Li", "6c", 0, 0, 0.3691], ["Fe", "9d", 0.5, 0, 0.5], ["V", "3a", 0, 0, 0], ["O", "6c", 0, 0, 0.2348], ["O", "18h", 0.1469, 0.8531, 0.0795]], "relaxed_in": "r²SCAN+U (U = 2.5 eV on Fe and 1 eV on V)", "starting_structure": "a calculated one from the Alexandria database"}, "ground_state": {"method": "r²SCAN+U", "program": "dft", "energy_above_hull_meV_per_atom": 107}, "notes_on_the_results": {"notes": ["By their coarse meshes of k-points, the list's energies can be several meV off.", "Spins are opposed in 2/3 of the Fe–Fe pairs at 2.96 Å.", "This is the lowest state found from eight collinear starts. The list's distances and energies, per Fe, are from rougher runs with fewer k-points, on the structure relaxed from parallel spins. With the two compared states relaxed and with the full k-points, this state lies 24 meV per Fe below parallel spins. The list leaves out further states, from −11.2 up.", "By our own fit to the orders' energies, the Fe–Fe pairs at 2.96 Å favour opposed spins, yet this order has 1/3 of them parallel. So a non-collinear order, which this search leaves out, is likely to be lower.", "In its magnetic order, a distortion strains the crystal by up to 0.2% and shifts atoms by up to 0.01 Å, which is averaged out in the structure that is given."]}}